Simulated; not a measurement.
{"formula": "NaO3", "space_group": "Imm2", "property": "band gap", "method": {"name": "HSE06, without phonons or spin–orbit coupling", "program": "dft", "known_error": "We have no test on such magnets, and in our tests on 44 magnetic insulators of 3d metals HSE06 missed the measured gap by 0.7 eV on average."}, "notes": ["Whether the gap is direct is judged in the zone of the magnetic cell, which is twice as large as the crystal's primitive cell and folds its bands.", "The remaining notes are on the crystal's structure and ground state.", "r²SCAN can choose the wrong magnetic order, or give one to a crystal that really has none."], "values": {"band_gap_eV": 3.33, "gap_type": "indirect", "least_direct_gap_eV": 3.46, "sizes_of_the_largest_moments_within_atomic_spheres_μB": {"O": 0.31}}, "structure": {"cell": {"a": 3.433, "b": 5.307, "c": 5.684}, "sites": [["Na", "2a", 0, 0, 0], ["O", "2a", 0, 0, 0.4871], ["O", "4d", 0, 0.21, 0.6186]], "relaxed_in": "r²SCAN", "starting_structure": "a measured one from the Crystallography Open Database"}, "ground_state": {"method": "r²SCAN", "program": "dft", "energy_above_hull_meV_per_atom": 31, "band_gap_eV": 1.66, "magnetic_order": "antiferromagnetic"}, "run_times": {"this_property": ["HSE06 single point with band energies (8 atoms, 75 k-points, bands at 7 k-points, spin-polarised): 23 s on 16 vCPUs (AMD EPYC)."]}}